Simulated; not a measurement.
{"formula": "K3Cr2P3S12", "space_group": "P2_1/c", "property": "the band gap in LAK, TASK, mTASK or HLE17, semilocal stand-ins for a hybrid", "method": {"name": "a meta-GGA made for gaps, starting from the crystal as relaxed in r²SCAN+rVV10", "program": "VASP 6.6.1", "settings": {"functional": "mTASK"}, "run_in": "mTASK", "in_general": "Each meta-GGA is self-consistent on the ground state's structure and magnetic order, without spin–orbit coupling. Against measured gaps, our mean signed errors for s–p semiconductors and for insulators over 4.5 eV were: TASK +0.1 and −0.5 eV, mTASK +0.4 and +0.5, LAK −0.2 and −2.4, HLE17 −0.3 and −1.7, and r²SCAN −0.6 and −2.5. All were low for oxides with empty d shells, and TASK averaged −0.7 in oxides and fluorides. VASP gives the levels, and our own scripts find the band edges. Any check in GPAW calls Libxc through a wrapper of our own for LAK and HLE17, and makes some of its PAW files afresh."}, "values": {"band_gap_in_mTASK_in_eV": 2.32, "excess_of_the_least_direct_gap_over_the_band_gap_in_mTASK_in_eV": 0.01}, "structure": {"cell": {"a": 9.711, "b": 11.987, "c": 19.288, "beta": 113.69}, "sites": [["K", "4e", 0.1938, 0.1324, 0.1998], ["K", "4e", 0.2786, 0.0723, 0.5455], ["K", "4e", 0.2996, 0.0742, 0.8813], ["Cr", "4e", 0.2394, 0.7249, 0.7911], ["Cr", "4e", 0.2261, 0.7169, 0.6028], ["P", "4e", 0.0268, 0.1801, 0.3522], ["P", "4e", 0.2471, 0.7444, 0.4491], ["P", "4e", 0.4867, 0.6216, 0.7468], ["S", "4e", 0.0621, 0.6553, 0.6667], ["S", "4e", 0.0571, 0.6262, 0.0719], ["S", "4e", 0.0845, 0.6117, 0.2527], ["S", "4e", 0.1156, 0.6492, 0.8669], ["S", "4e", 0.1202, 0.6299, 0.477], ["S", "4e", 0.2476, 0.1714, 0.3877], ["S", "4e", 0.2915, 0.1142, 0.7114], ["S", "4e", 0.3918, 0.6797, 0.4061], ["S", "4e", 0.3827, 0.553, 0.6405], ["S", "4e", 0.3741, 0.684, 0.0507], ["S", "4e", 0.3973, 0.7147, 0.2272], ["S", "4e", 0.3935, 0.5593, 0.8171]], "relaxed_in": "r²SCAN+rVV10", "starting_structure": "a measured one from the Crystallography Open Database"}, "notes_on_the_results": {"notes": ["Band gap in mTASK, by VASP, on the structure and in the magnetic order that r²SCAN+rVV10 gave: 2.32 eV, indirect, from the zone-boundary point k = (0.5, 0, 0) to the zone-boundary point k = (0, 0.5, 0). The least direct gap is 2.34 eV, at the zone-boundary point k = (0, 0.5, 0). Here k is in the reciprocal axes of the conventional cell.", "Band gap in r²SCAN+rVV10 itself, by our DFT code in the ground state: 2.15 eV, indirect, from the zone-boundary point k = (0.5, 0, 0) to the zone-boundary point k = (0, 0.5, 0).", "Moments within atomic spheres in mTASK: Cr 3.01 μB (r²SCAN+rVV10 has 2.72)."]}, "run_times": {"this_calculation": ["VASP, mTASK ground state and band-edge search, including its r²SCAN start (80 atoms, 6 k-points, spin-polarised): 8.7 h on 60 vCPUs (Intel Xeon)."]}}